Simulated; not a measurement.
{"formula": "ScFe2Ge2", "space_group": "I4/mmm", "property": "electric field gradients and quadrupole couplings", "method": {"name": "r²SCAN", "program": "dft", "known_error": "In our tests on 74 crystals, none a known magnet or with a U, 83 quadrupole couplings lay typically 10% from the measured ones, but small ones can be far off, and in four salts with nearly degenerate d orbitals Fe's Mössbauer splittings were mostly 1.6 to 3 times too large."}, "notes": ["The gradients are for atoms at rest. Vzz is the tensor's principal value of largest size. A coupling is the size of eQVzz/h, for the isotope's tabulated quadrupole moment Q (Stone, IAEA, INDC(NDS)-0833, 2021).", "The gradients are those of the magnetic state, whose order, uneven filling of the orbitals or slight distortion can give a site a gradient or an asymmetry that the structure's symmetry forbids. Where it makes a site's atoms differ, the largest is given. An NQR line leaves out the hyperfine field of that order, which would split it.", "The remaining notes are on the crystal's structure and ground state.", "r²SCAN puts the magnetic metals Cr, Fe and Co too low in energy beside many of their compounds, so one that has been made can seem unstable, most of all where that element is among its competing phases.", "r²SCAN can give a metal moments that are too large, or that the real one lacks, and can choose the wrong order."], "caution": "Some of these results are doubtful; see the notes after them.", "structure": {"cell": {"a": 3.767, "c": 10.938}, "sites": [["Sc", "2a", 0, 0, 0], ["Fe", "4d", 0, 0.5, 0.25], ["Ge", "4e", 0, 0, 0.3905]], "relaxed_in": "r²SCAN", "starting_structure": "a calculated one from the Alexandria database"}, "values": {"sites": {"Sc": {"Vzz_1e21_V_per_m2": -0.08, "asymmetry": 0.0, "Vzz_axis": "along c", "isotope": "45Sc", "quadrupole_coupling_size_MHz": 0.402, "highest_NQR_line_MHz": 0.086}, "Fe": {"Vzz_1e21_V_per_m2": 1.34, "asymmetry": 0.0}, "Ge": {"Vzz_1e21_V_per_m2": 4.18, "asymmetry": 0.0, "isotope": "73Ge", "quadrupole_coupling_size_MHz": 19.8, "highest_NQR_line_MHz": 3.3}}}, "ground_state": {"method": "r²SCAN", "program": "dft", "energy_above_hull_meV_per_atom": 20, "magnetic_order": "ferromagnetic"}, "notes_on_the_results": {"notes": ["At Sc, a coarser mesh of k-points changes the gradient by 7%.", "At Fe and Ge, a coarser mesh of k-points may change the gradient by up to a quarter, or by 0.04 × 10²¹ V/m² where it is small."]}, "run_times": {"this_property": ["r²SCAN single point with electric field gradients (5 atoms, 6,561 k-points, spin-polarised): 44 s on 16 vCPUs (AMD EPYC).", "r²SCAN single point with electric field gradients (5 atoms, 2,304 k-points, spin-polarised): 60 s on 4 vCPUs (AMD EPYC).", "Together these used 16 vCPU-minutes."]}}